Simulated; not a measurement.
{"material": "amorphous Hf₅₆Ba₄₄ oxide", "family": "amorphous high-κ oxides", "design": {"base": "Hf", "second": "Ba", "second_percent": 44, "third": null, "third_percent": 0, "fourth": null, "fourth_percent": 0, "nitrogen": 0}, "nominal_atomic_percent": {"Ba": 17.19, "Hf": 21.88, "O": 60.94}, "method": "One cell of this glass, which learned potentials quenched from the melt and DFT then relaxed. One cell's values scatter about the glass's. Springs kept the hot anions from pairing. So fast a quench leaves more disorder than a real glass has, and the composition may really crystallise or unmix. VASP then calculated the cells in r²SCAN+rVV10 at one k-point, without spin. A cell counts as relaxed if no force is over 0.15 eV/Å. A learned potential proposes how the ions follow a strain or a field, and directions in which it slides are pinned. That can leave one cell's modulus a fifth too high. The moduli are Voigt's averages, an upper bound. Neighbours are counted within 1.32 times the cation's usual distance to its three nearest anions, and their means are over the cations. The mean bond length averages each kind of bond's median. The formation energy is from the elements' crystals and molecules, whose runs had their own cutoff and k-meshes, with no correction. The electrons' responses are plain r²SCAN's. The spectrum is of independent electrons on a finer mesh, with the empty bands raised by HSE06's shift. Tauc's line is fitted where α is 30,000 to 200,000 per cm, and no gap is given where it ends well below the cells' lowest transitions. The index is at 633 nm, from ε∞ in a finite field, with that spectrum's dispersion.", "check_against_measurements": {"summary": "Against measurements on dense films and bulk glasses of oxides and oxynitrides, this method's mean error, and its root-mean-square error in a change, were: density 1% low and 5% (45 cases); Young's modulus 18% low and 21% (29 cases); index 1% high and 3% (34 cases); dielectric constant κ 3% low and 37% (76 cases); Tauc gap 13% low and 23% (31 cases, and 1 with no value). Over amorphous materials of all sorts, they were 1% high and 2% for 50 bond lengths, and 1% high and 13% for 53 coordination numbers. No formation energy or thermal conductivity was compared.", "properties": {"density": {"bar": "met", "least_change_taken_as_resolved": "12%"}, "Young's modulus": {"bar": "missed, with an error in a change of 21% (23% among films), against a bar of 11% and 64% for predicting no change", "least_change_taken_as_resolved": "26%"}, "refractive index": {"bar": "missed, with an error in a change of 4.1% among films, against a bar of 3.5% and 19% for predicting no change", "least_change_taken_as_resolved": "7%"}, "dielectric constant κ": {"bar": "missed, with an error in a change of 37% (45% among films), against a bar of 15% and 90% for predicting no change", "least_change_taken_as_resolved": "57%"}, "Tauc gap": {"bar": "missed, with an error in a change of 23%, against a bar of 9% and 39% for predicting no change", "least_change_taken_as_resolved": "26%"}, "mean bond length": {"bar": "missed, with an error in a change of 2.7% among films, against a bar of 2% and 22% for predicting no change", "least_change_taken_as_resolved": "4%"}, "mean coordination number": {"bar": "missed, with an error in a change of 13% (15% among films), against a bar of 10% and 69% for predicting no change", "least_change_taken_as_resolved": "17%"}}}, "atoms_in_the_cell": {"Ba": 18, "Hf": 22, "O": 62}, "density_g_per_cm3": 7.177, "youngs_modulus_gpa": 83.38, "mean_coordination": 6.15, "mean_bond_length_angstrom": 2.4, "formation_energy_ev_per_atom": -3.535, "static_dielectric_constant": 14.528, "refractive_index": 1.93, "tauc_gap_ev": 5.088, "bulk_modulus_gpa": 74.649, "shear_modulus_gpa": 31.732, "electronic_dielectric_constant": 3.62, "hse06_gap_between_levels_at_gamma_ev": 4.523, "failures": [], "structure_from_the_learned_potential": {"cubic_cell_side_angstrom": 11.998, "positions_angstrom": {"Ba": [[3.489, 9.936, 7.386], [8.347, 11.675, 11.5], [5.337, 6.26, 8.017], [0.429, 7.9, 2.796], [4.217, 11.874, 11.516], [10.916, 8.035, 10.565], [9.412, 1.786, 5.03], [4.56, 5.743, 1.966], [8.211, 9.264, 8.047], [2.835, 2.408, 1.981], [0.911, 0.784, 5.561], [8.852, 5.819, 2.117], [3.04, 7.886, 11.04], [3.764, 9.926, 3.018], [5.177, 2.708, 5.112], [10.794, 1.932, 1.349], [0.47, 3.032, 9.277], [10.149, 5.172, 6.934]], "Hf": [[1.751, 4.036, 5.858], [3.373, 1.735, 8.583], [11.911, 11.482, 8.853], [6.754, 3.305, 0.876], [1.795, 6.463, 8.03], [9.394, 7.748, 4.87], [9.28, 1.433, 8.753], [6.195, 7.399, 4.616], [7.4, 9.213, 1.87], [11.628, 4.546, 3.581], [11.798, 8.889, 6.858], [6.085, 0.024, 8.301], [7.219, 10.819, 5.069], [7.118, 6.56, 11.023], [3.732, 4.369, 10.635], [0.847, 10.857, 0.451], [9.283, 4.139, 10.751], [3.032, 6.879, 4.992], [6.364, 0.163, 2.389], [6.468, 2.973, 9.477], [10.216, 10.631, 3.398], [0.629, 5.122, 0.476]], "O": [[1.191, 0.706, 0.762], [4.508, 0.825, 7.173], [10.64, 6.225, 4.425], [10.852, 0.931, 7.513], [11.481, 10.176, 1.753], [3.043, 5.526, 6.604], [4.978, 6.113, 10.802], [4.443, 0.37, 2.309], [7.408, 4.733, 9.853], [7.085, 7.516, 9.316], [6.883, 0.741, 4.304], [6.223, 10.253, 3.448], [0.554, 4.948, 7.386], [2.239, 5.39, 9.691], [8.554, 11.031, 2.231], [1.575, 7.884, 6.12], [2.71, 2.717, 4.625], [6.232, 7.724, 2.689], [0.387, 10.413, 10.578], [11.082, 9.22, 4.779], [7.355, 2.08, 7.835], [4.527, 8.308, 5.466], [6.27, 10.761, 6.745], [11.061, 0.397, 3.62], [5.428, 3.288, 11.404], [9.989, 7.774, 6.783], [9.133, 11.144, 5.11], [8.805, 3.592, 0.617], [1.842, 0.416, 8.864], [4.889, 5.854, 4.6], [0.255, 7.652, 8.448], [0.807, 7.038, 11.945], [10.735, 9.907, 8.381], [2.225, 2.693, 7.318], [0.589, 3.61, 2.02], [9.185, 6.103, 11.1], [8.048, 11.748, 8.929], [2.923, 7.573, 3.131], [3.308, 7.73, 8.541], [2.676, 4.72, 0.399], [5.12, 10.687, 9.341], [1.534, 5.454, 4.331], [9.911, 3.424, 8.879], [2.563, 9.973, 0.721], [11.426, 5.842, 1.907], [9.095, 8.583, 2.997], [4.71, 3.783, 8.756], [0.832, 10.616, 7.06], [10.597, 0.612, 10.095], [2.867, 2.559, 10.407], [11.893, 3.346, 5.274], [6.779, 5.369, 0.758], [7.575, 8.778, 5.434], [8.176, 2.201, 10.446], [9.954, 3.549, 3.299], [7.178, 1.31, 1.022], [6.247, 10.63, 0.893], [5.641, 3.318, 2.492], [11.328, 4.15, 11.316], [7.884, 6.302, 4.892], [5.28, 1.311, 9.671], [7.723, 8.194, 0.218]]}}, "structure_relaxed_by_dft": {"cubic_cell_side_angstrom": 11.958, "positions_angstrom": {"Ba": [[3.473, 9.897, 7.348], [8.32, 11.563, 11.439], [5.313, 6.238, 7.984], [0.437, 7.861, 2.769], [4.178, 11.855, 11.493], [10.865, 8.049, 10.57], [9.373, 1.778, 5.015], [4.553, 5.74, 1.94], [8.195, 9.229, 7.997], [2.835, 2.417, 1.981], [0.897, 0.806, 5.623], [8.8, 5.8, 2.13], [3.029, 7.9, 11.002], [3.723, 9.934, 3.053], [5.19, 2.767, 5.134], [10.731, 1.917, 1.33], [0.466, 3.03, 9.232], [10.066, 5.097, 6.852]], "Hf": [[1.734, 4.029, 5.828], [3.368, 1.745, 8.551], [11.876, 11.447, 8.828], [6.744, 3.288, 0.857], [1.777, 6.436, 8.003], [9.39, 7.731, 4.861], [9.241, 1.43, 8.731], [6.195, 7.322, 4.631], [7.391, 9.177, 1.881], [11.586, 4.529, 3.552], [11.767, 8.84, 6.864], [6.042, 0.008, 8.272], [7.187, 10.789, 5.056], [7.09, 6.553, 10.97], [3.704, 4.358, 10.598], [0.843, 10.831, 0.455], [9.254, 4.142, 10.696], [3.037, 6.836, 4.982], [6.373, 0.165, 2.371], [6.44, 2.973, 9.436], [10.188, 10.593, 3.403], [0.627, 5.104, 0.458]], "O": [[1.196, 0.718, 0.77], [4.476, 0.808, 7.126], [10.607, 6.203, 4.383], [10.827, 0.935, 7.507], [11.429, 10.153, 1.743], [3.038, 5.488, 6.585], [4.946, 6.09, 10.763], [4.443, 0.371, 2.255], [7.37, 4.742, 9.784], [7.018, 7.534, 9.273], [6.861, 0.744, 4.302], [6.198, 10.216, 3.428], [0.523, 4.946, 7.335], [2.191, 5.352, 9.667], [8.518, 11.017, 2.257], [1.573, 7.844, 6.113], [2.718, 2.712, 4.61], [6.269, 7.661, 2.704], [0.427, 10.377, 10.535], [11.053, 9.184, 4.78], [7.336, 2.085, 7.783], [4.537, 8.229, 5.495], [6.23, 10.689, 6.726], [11.046, 0.395, 3.617], [5.408, 3.269, 11.353], [9.978, 7.713, 6.773], [9.109, 11.096, 5.124], [8.783, 3.603, 0.606], [1.817, 0.44, 8.816], [4.877, 5.784, 4.584], [0.27, 7.643, 8.474], [0.81, 7.036, 11.935], [10.692, 9.872, 8.369], [2.208, 2.698, 7.287], [0.578, 3.6, 1.986], [9.149, 6.11, 11.024], [8.002, 11.707, 8.89], [2.948, 7.558, 3.125], [3.302, 7.686, 8.513], [2.675, 4.709, 0.401], [5.058, 10.644, 9.318], [1.524, 5.44, 4.291], [9.875, 3.413, 8.837], [2.554, 9.951, 0.764], [11.364, 5.816, 1.88], [9.11, 8.56, 2.968], [4.669, 3.755, 8.708], [0.836, 10.571, 7.054], [10.548, 0.601, 10.086], [2.851, 2.537, 10.387], [11.836, 3.328, 5.247], [6.756, 5.355, 0.72], [7.569, 8.74, 5.382], [8.143, 2.213, 10.401], [9.895, 3.547, 3.283], [7.199, 1.297, 0.989], [6.248, 10.591, 0.888], [5.657, 3.316, 2.488], [11.28, 4.147, 11.254], [7.881, 6.24, 4.946], [5.26, 1.306, 9.631], [7.707, 8.181, 0.208]]}}, "run_times": ["melt and quench on the learned potential PET-MAD-S 1.6 (with VASP's single points, to correct its pressure), 6 runs (100 to 102 atoms): 8,774 to 12,911 s each on 4 vCPUs (AMD EPYC, Intel Xeon).", "r²SCAN+rVV10 relaxation in VASP, 6 runs (100 to 102 atoms): 360 to 2,028 s each on 16 vCPUs (AMD EPYC, Intel Xeon).", "r²SCAN response to a field in VASP, 4 runs (100 to 102 atoms): 1,138 to 2,937 s each on 16 vCPUs (AMD EPYC, Intel Xeon).", "r²SCAN+rVV10 force constants in VASP, 4 runs (100 to 102 atoms): 730 to 1,055 s each on 16 vCPUs (AMD EPYC, Intel Xeon).", "r²SCAN+rVV10 elastic constants in VASP, 6 runs (100 to 102 atoms): 1,299 to 3,896 s each on 16 vCPUs (AMD EPYC, Intel Xeon).", "HSE06 levels in VASP, 4 runs (100 to 102 atoms): 259 to 364 s each on 16 vCPUs (AMD EPYC, Intel Xeon).", "r²SCAN optical spectrum in VASP, 4 runs (100 to 102 atoms): 674 to 1,482 s each on 16 vCPUs (AMD EPYC, Intel Xeon)."]}